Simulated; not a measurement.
{"series": "XPS shifts: pairs of H in oxygen vacancies in amorphous In–Zn oxide (In:Zn = 2:1)", "what_changes": "the site", "about": "These values are gathered from the members' own records, and the series may have further members that aren't given here. A pair of members is compared in the methods that have both. The methods disagree on it if two put it in opposite orders, each by more than any stated margin, and it's otherwise too close to tell if one is within that margin. Signs are counted likewise. A percentage is null where the mean size is within the margin. Agreement between methods doesn't show that they're right.", "quantities": [{"quantity": "the change from the perfect film in the mean initial-state shift of the O within 4 Å of the defect at charge 0, in eV", "methods_and_checks": ["Plane-wave PAW DFT in VASP 6.6.1, with the potentials In_d, Ga_d_GW, Zn, O and H, at 450 eV, in a periodic amorphous cell of about 72 metal atoms, made self-consistent at the one k-point (¼, ¼, ¼). Each run begins with a rough one in PBEsol, which in a charged cell gives a BRMIX warning, as it starts from neutral atoms. Every run is a single point at a structure that r²SCAN relaxed in our DFT code, in a cell that a learned potential had quenched. A defect's structure is a minimum from a search about one site. It needn't be the lowest there, nor its charge the stable one. The cell has one defect for about 100 O, and a uniform background cancels any charge. Its O are matched to the perfect film's by the least movement, which also names any vacant site, and a distance from the defect is from the nearest of that site and its H. r²SCAN and LAK are meta-GGAs, and HSE06 is a screened hybrid. A shift is a core electron's binding energy, as XPS sees it, less its element's mean in the perfect cell. An initial-state shift has no hole, and is that of the depth of r²SCAN's 1s level, for the metals too. A shift with the hole comes from the cost in total energy of taking an electron from one atom's O 1s, In 3d, Ga 2p or Zn 2p shell and out of the cell, while the valence electrons relax, without spin, and the atoms and the other core electrons are held. That cost less the 1s level's depth is set against its mean over eight O, or two atoms of that metal, drawn at random from the perfect cell, and the difference is added to the initial-state shift. A defect's cell is aligned with the perfect one on the levels of the half of the atoms that lie furthest from the defect. The atoms described are any hydroxyl's O, the nearest metal to any H on metal and, where electrons are trapped, the nearby metal or pair of metals whose spheres gain most s electrons in r²SCAN. Beside an H, those must also match the metals that hold the electrons in our DFT code. If that leaves no O or no metal, the most changed one is added, which is that within 4 Å whose 1s level the defect moves most, up or down. In, Ga and Zn count as bonded to O within 2.65, 2.35 and 2.5 Å, and to H within 2.45, 2.2 and 2.25, and H to O within 1.3. An initial-state shift can have the wrong sign beside a defect: in our first 450 or so defects, r²SCAN's hole added 0.4 to 1.0 eV at a hydroxyl, and took 0.3 to 1.0 eV from a metal with trapped electrons, 0.2 ± 0.1 from a hydride's metal and 0.1 ± 0.2 from an O beside a vacancy. Beside a charged defect that was alone, with no free carriers, the shifts would be roughly 0.2 eV higher for each positive charge and lower for each negative one, which can be 100% of them, and that isn't added. The few drawn atoms leave the zero of the shifts with a hole unsure by about 0.04 eV, or 8% of a shift of 0.5 eV. In five defects' cells, a cutoff of 600 eV or four k-points moved r²SCAN's shifts by at most 0.01 eV, or 2% of their mean size. Between gases, such shifts were within about 5% of those of PySCF with all electrons, though each metal had only two or three gases. No larger cell was tried, and no second code has repeated a film. Against hydroxyls' measured O 1s shifts in eight crystalline hydroxides and oxyhydroxides, r²SCAN's were 14% (0.16 eV) off on average, mostly too small, which passes our bar of 25%. LAK's and HSE06's were 12% off. In amorphous InGaZnO₄, ZnGa₂O₄ and ZnAl₂O₄, seven separations of O 1s from a metal's line, less the same in that metal's own oxide, were 92% (0.23 eV) off in r²SCAN, which misses that bar, though the sources themselves scatter by 0.1 to 0.3 eV. The shifts of metal–metal bonds in GaSe and InSe had the right sign and were 33% too small, but are too few for a test. No shift at a vacancy or a hydride was checked."], "members": [{"member": "cell 1, site 108", "r²SCAN": 0.02}, {"member": "cell 2, site 93", "note": "Its form relaxes to another structure in HSE06.", "r²SCAN": 0.0}, {"member": "cell 3, site 109", "note": "Its form leaves a lasting rearrangement of the film.", "r²SCAN": 0.24}, {"member": "cell 4, site 82", "note": "Its form leaves a lasting rearrangement of the film.", "r²SCAN": -0.06}, {"member": "cell 5, site 156", "r²SCAN": 0.01}, {"member": "cell 6, site 77", "r²SCAN": -0.11}, {"member": "cell 7, site 147", "r²SCAN": -0.07}, {"member": "cell 8, site 105", "r²SCAN": 0.0}]}, {"quantity": "the change from the perfect film in the number of the cell's O with an initial-state shift of over +0.8 eV at charge 0", "methods_and_checks": ["Plane-wave PAW DFT in VASP 6.6.1, with the potentials In_d, Ga_d_GW, Zn, O and H, at 450 eV, in a periodic amorphous cell of about 72 metal atoms, made self-consistent at the one k-point (¼, ¼, ¼). Each run begins with a rough one in PBEsol, which in a charged cell gives a BRMIX warning, as it starts from neutral atoms. Every run is a single point at a structure that r²SCAN relaxed in our DFT code, in a cell that a learned potential had quenched. A defect's structure is a minimum from a search about one site. It needn't be the lowest there, nor its charge the stable one. The cell has one defect for about 100 O, and a uniform background cancels any charge. Its O are matched to the perfect film's by the least movement, which also names any vacant site, and a distance from the defect is from the nearest of that site and its H. r²SCAN and LAK are meta-GGAs, and HSE06 is a screened hybrid. A shift is a core electron's binding energy, as XPS sees it, less its element's mean in the perfect cell. An initial-state shift has no hole, and is that of the depth of r²SCAN's 1s level, for the metals too. A shift with the hole comes from the cost in total energy of taking an electron from one atom's O 1s, In 3d, Ga 2p or Zn 2p shell and out of the cell, while the valence electrons relax, without spin, and the atoms and the other core electrons are held. That cost less the 1s level's depth is set against its mean over eight O, or two atoms of that metal, drawn at random from the perfect cell, and the difference is added to the initial-state shift. A defect's cell is aligned with the perfect one on the levels of the half of the atoms that lie furthest from the defect. The atoms described are any hydroxyl's O, the nearest metal to any H on metal and, where electrons are trapped, the nearby metal or pair of metals whose spheres gain most s electrons in r²SCAN. Beside an H, those must also match the metals that hold the electrons in our DFT code. If that leaves no O or no metal, the most changed one is added, which is that within 4 Å whose 1s level the defect moves most, up or down. In, Ga and Zn count as bonded to O within 2.65, 2.35 and 2.5 Å, and to H within 2.45, 2.2 and 2.25, and H to O within 1.3. An initial-state shift can have the wrong sign beside a defect: in our first 450 or so defects, r²SCAN's hole added 0.4 to 1.0 eV at a hydroxyl, and took 0.3 to 1.0 eV from a metal with trapped electrons, 0.2 ± 0.1 from a hydride's metal and 0.1 ± 0.2 from an O beside a vacancy. Beside a charged defect that was alone, with no free carriers, the shifts would be roughly 0.2 eV higher for each positive charge and lower for each negative one, which can be 100% of them, and that isn't added. The few drawn atoms leave the zero of the shifts with a hole unsure by about 0.04 eV, or 8% of a shift of 0.5 eV. In five defects' cells, a cutoff of 600 eV or four k-points moved r²SCAN's shifts by at most 0.01 eV, or 2% of their mean size. Between gases, such shifts were within about 5% of those of PySCF with all electrons, though each metal had only two or three gases. No larger cell was tried, and no second code has repeated a film. Against hydroxyls' measured O 1s shifts in eight crystalline hydroxides and oxyhydroxides, r²SCAN's were 14% (0.16 eV) off on average, mostly too small, which passes our bar of 25%. LAK's and HSE06's were 12% off. In amorphous InGaZnO₄, ZnGa₂O₄ and ZnAl₂O₄, seven separations of O 1s from a metal's line, less the same in that metal's own oxide, were 92% (0.23 eV) off in r²SCAN, which misses that bar, though the sources themselves scatter by 0.1 to 0.3 eV. The shifts of metal–metal bonds in GaSe and InSe had the right sign and were 33% too small, but are too few for a test. No shift at a vacancy or a hydride was checked."], "members": [{"member": "cell 1, site 108", "r²SCAN": 0.0}, {"member": "cell 2, site 93", "note": "Its form relaxes to another structure in HSE06.", "r²SCAN": 0.0}, {"member": "cell 3, site 109", "note": "Its form leaves a lasting rearrangement of the film.", "r²SCAN": 0.0}, {"member": "cell 4, site 82", "note": "Its form leaves a lasting rearrangement of the film.", "r²SCAN": 0.0}, {"member": "cell 5, site 156", "r²SCAN": 0.0}, {"member": "cell 6, site 77", "r²SCAN": 1.0}, {"member": "cell 7, site 147", "r²SCAN": -1.0}, {"member": "cell 8, site 105", "r²SCAN": 0.0}]}, {"quantity": "the change from the perfect film in the mean initial-state shift of the O other than a hydroxyl's within 4 Å of the defect at charge +2, in eV", "methods_and_checks": ["Plane-wave PAW DFT in VASP 6.6.1, with the potentials In_d, Ga_d_GW, Zn, O and H, at 450 eV, in a periodic amorphous cell of about 72 metal atoms, made self-consistent at the one k-point (¼, ¼, ¼). Each run begins with a rough one in PBEsol, which in a charged cell gives a BRMIX warning, as it starts from neutral atoms. Every run is a single point at a structure that r²SCAN relaxed in our DFT code, in a cell that a learned potential had quenched. A defect's structure is a minimum from a search about one site. It needn't be the lowest there, nor its charge the stable one. The cell has one defect for about 100 O, and a uniform background cancels any charge. Its O are matched to the perfect film's by the least movement, which also names any vacant site, and a distance from the defect is from the nearest of that site and its H. r²SCAN and LAK are meta-GGAs, and HSE06 is a screened hybrid. A shift is a core electron's binding energy, as XPS sees it, less its element's mean in the perfect cell. An initial-state shift has no hole, and is that of the depth of r²SCAN's 1s level, for the metals too. A shift with the hole comes from the cost in total energy of taking an electron from one atom's O 1s, In 3d, Ga 2p or Zn 2p shell and out of the cell, while the valence electrons relax, without spin, and the atoms and the other core electrons are held. That cost less the 1s level's depth is set against its mean over eight O, or two atoms of that metal, drawn at random from the perfect cell, and the difference is added to the initial-state shift. A defect's cell is aligned with the perfect one on the levels of the half of the atoms that lie furthest from the defect. The atoms described are any hydroxyl's O, the nearest metal to any H on metal and, where electrons are trapped, the nearby metal or pair of metals whose spheres gain most s electrons in r²SCAN. Beside an H, those must also match the metals that hold the electrons in our DFT code. If that leaves no O or no metal, the most changed one is added, which is that within 4 Å whose 1s level the defect moves most, up or down. In, Ga and Zn count as bonded to O within 2.65, 2.35 and 2.5 Å, and to H within 2.45, 2.2 and 2.25, and H to O within 1.3. An initial-state shift can have the wrong sign beside a defect: in our first 450 or so defects, r²SCAN's hole added 0.4 to 1.0 eV at a hydroxyl, and took 0.3 to 1.0 eV from a metal with trapped electrons, 0.2 ± 0.1 from a hydride's metal and 0.1 ± 0.2 from an O beside a vacancy. Beside a charged defect that was alone, with no free carriers, the shifts would be roughly 0.2 eV higher for each positive charge and lower for each negative one, which can be 100% of them, and that isn't added. The few drawn atoms leave the zero of the shifts with a hole unsure by about 0.04 eV, or 8% of a shift of 0.5 eV. In five defects' cells, a cutoff of 600 eV or four k-points moved r²SCAN's shifts by at most 0.01 eV, or 2% of their mean size. Between gases, such shifts were within about 5% of those of PySCF with all electrons, though each metal had only two or three gases. No larger cell was tried, and no second code has repeated a film. Against hydroxyls' measured O 1s shifts in eight crystalline hydroxides and oxyhydroxides, r²SCAN's were 14% (0.16 eV) off on average, mostly too small, which passes our bar of 25%. LAK's and HSE06's were 12% off. In amorphous InGaZnO₄, ZnGa₂O₄ and ZnAl₂O₄, seven separations of O 1s from a metal's line, less the same in that metal's own oxide, were 92% (0.23 eV) off in r²SCAN, which misses that bar, though the sources themselves scatter by 0.1 to 0.3 eV. The shifts of metal–metal bonds in GaSe and InSe had the right sign and were 33% too small, but are too few for a test. No shift at a vacancy or a hydride was checked."], "members": [{"member": "cell 1, site 108", "r²SCAN": 0.04}, {"member": "cell 2, site 93", "r²SCAN": 0.18}, {"member": "cell 3, site 109", "r²SCAN": 0.17}, {"member": "cell 4, site 82", "note": "Its form leaves a lasting rearrangement of the film.", "r²SCAN": 0.11}, {"member": "cell 5, site 156", "r²SCAN": 0.12}, {"member": "cell 6, site 77", "r²SCAN": 0.15}, {"member": "cell 7, site 147", "r²SCAN": 0.19}, {"member": "cell 8, site 105", "note": "Its form leaves a lasting rearrangement of the film.", "r²SCAN": 0.17}]}, {"quantity": "the change from the perfect film in the number of the cell's O other than a hydroxyl's with an initial-state shift of over +0.8 eV at charge +2", "methods_and_checks": ["Plane-wave PAW DFT in VASP 6.6.1, with the potentials In_d, Ga_d_GW, Zn, O and H, at 450 eV, in a periodic amorphous cell of about 72 metal atoms, made self-consistent at the one k-point (¼, ¼, ¼). Each run begins with a rough one in PBEsol, which in a charged cell gives a BRMIX warning, as it starts from neutral atoms. Every run is a single point at a structure that r²SCAN relaxed in our DFT code, in a cell that a learned potential had quenched. A defect's structure is a minimum from a search about one site. It needn't be the lowest there, nor its charge the stable one. The cell has one defect for about 100 O, and a uniform background cancels any charge. Its O are matched to the perfect film's by the least movement, which also names any vacant site, and a distance from the defect is from the nearest of that site and its H. r²SCAN and LAK are meta-GGAs, and HSE06 is a screened hybrid. A shift is a core electron's binding energy, as XPS sees it, less its element's mean in the perfect cell. An initial-state shift has no hole, and is that of the depth of r²SCAN's 1s level, for the metals too. A shift with the hole comes from the cost in total energy of taking an electron from one atom's O 1s, In 3d, Ga 2p or Zn 2p shell and out of the cell, while the valence electrons relax, without spin, and the atoms and the other core electrons are held. That cost less the 1s level's depth is set against its mean over eight O, or two atoms of that metal, drawn at random from the perfect cell, and the difference is added to the initial-state shift. A defect's cell is aligned with the perfect one on the levels of the half of the atoms that lie furthest from the defect. The atoms described are any hydroxyl's O, the nearest metal to any H on metal and, where electrons are trapped, the nearby metal or pair of metals whose spheres gain most s electrons in r²SCAN. Beside an H, those must also match the metals that hold the electrons in our DFT code. If that leaves no O or no metal, the most changed one is added, which is that within 4 Å whose 1s level the defect moves most, up or down. In, Ga and Zn count as bonded to O within 2.65, 2.35 and 2.5 Å, and to H within 2.45, 2.2 and 2.25, and H to O within 1.3. An initial-state shift can have the wrong sign beside a defect: in our first 450 or so defects, r²SCAN's hole added 0.4 to 1.0 eV at a hydroxyl, and took 0.3 to 1.0 eV from a metal with trapped electrons, 0.2 ± 0.1 from a hydride's metal and 0.1 ± 0.2 from an O beside a vacancy. Beside a charged defect that was alone, with no free carriers, the shifts would be roughly 0.2 eV higher for each positive charge and lower for each negative one, which can be 100% of them, and that isn't added. The few drawn atoms leave the zero of the shifts with a hole unsure by about 0.04 eV, or 8% of a shift of 0.5 eV. In five defects' cells, a cutoff of 600 eV or four k-points moved r²SCAN's shifts by at most 0.01 eV, or 2% of their mean size. Between gases, such shifts were within about 5% of those of PySCF with all electrons, though each metal had only two or three gases. No larger cell was tried, and no second code has repeated a film. Against hydroxyls' measured O 1s shifts in eight crystalline hydroxides and oxyhydroxides, r²SCAN's were 14% (0.16 eV) off on average, mostly too small, which passes our bar of 25%. LAK's and HSE06's were 12% off. In amorphous InGaZnO₄, ZnGa₂O₄ and ZnAl₂O₄, seven separations of O 1s from a metal's line, less the same in that metal's own oxide, were 92% (0.23 eV) off in r²SCAN, which misses that bar, though the sources themselves scatter by 0.1 to 0.3 eV. The shifts of metal–metal bonds in GaSe and InSe had the right sign and were 33% too small, but are too few for a test. No shift at a vacancy or a hydride was checked."], "members": [{"member": "cell 1, site 108", "r²SCAN": 1.0}, {"member": "cell 2, site 93", "r²SCAN": 1.0}, {"member": "cell 3, site 109", "r²SCAN": 0.0}, {"member": "cell 4, site 82", "note": "Its form leaves a lasting rearrangement of the film.", "r²SCAN": 0.0}, {"member": "cell 5, site 156", "r²SCAN": 1.0}, {"member": "cell 6, site 77", "r²SCAN": 1.0}, {"member": "cell 7, site 147", "r²SCAN": 0.0}, {"member": "cell 8, site 105", "note": "Its form leaves a lasting rearrangement of the film.", "r²SCAN": -1.0}]}, {"quantity": "the O 1s shift of a hydroxyl's O at charge +2, with the hole, in eV", "methods_and_checks": ["Plane-wave PAW DFT in VASP 6.6.1, with the potentials In_d, Ga_d_GW, Zn, O and H, at 450 eV, in a periodic amorphous cell of about 72 metal atoms, made self-consistent at the one k-point (¼, ¼, ¼). Each run begins with a rough one in PBEsol, which in a charged cell gives a BRMIX warning, as it starts from neutral atoms. Every run is a single point at a structure that r²SCAN relaxed in our DFT code, in a cell that a learned potential had quenched. A defect's structure is a minimum from a search about one site. It needn't be the lowest there, nor its charge the stable one. The cell has one defect for about 100 O, and a uniform background cancels any charge. Its O are matched to the perfect film's by the least movement, which also names any vacant site, and a distance from the defect is from the nearest of that site and its H. r²SCAN and LAK are meta-GGAs, and HSE06 is a screened hybrid. A shift is a core electron's binding energy, as XPS sees it, less its element's mean in the perfect cell. An initial-state shift has no hole, and is that of the depth of r²SCAN's 1s level, for the metals too. A shift with the hole comes from the cost in total energy of taking an electron from one atom's O 1s, In 3d, Ga 2p or Zn 2p shell and out of the cell, while the valence electrons relax, without spin, and the atoms and the other core electrons are held. That cost less the 1s level's depth is set against its mean over eight O, or two atoms of that metal, drawn at random from the perfect cell, and the difference is added to the initial-state shift. A defect's cell is aligned with the perfect one on the levels of the half of the atoms that lie furthest from the defect. The atoms described are any hydroxyl's O, the nearest metal to any H on metal and, where electrons are trapped, the nearby metal or pair of metals whose spheres gain most s electrons in r²SCAN. Beside an H, those must also match the metals that hold the electrons in our DFT code. If that leaves no O or no metal, the most changed one is added, which is that within 4 Å whose 1s level the defect moves most, up or down. In, Ga and Zn count as bonded to O within 2.65, 2.35 and 2.5 Å, and to H within 2.45, 2.2 and 2.25, and H to O within 1.3. An initial-state shift can have the wrong sign beside a defect: in our first 450 or so defects, r²SCAN's hole added 0.4 to 1.0 eV at a hydroxyl, and took 0.3 to 1.0 eV from a metal with trapped electrons, 0.2 ± 0.1 from a hydride's metal and 0.1 ± 0.2 from an O beside a vacancy. Beside a charged defect that was alone, with no free carriers, the shifts would be roughly 0.2 eV higher for each positive charge and lower for each negative one, which can be 100% of them, and that isn't added. The few drawn atoms leave the zero of the shifts with a hole unsure by about 0.04 eV, or 8% of a shift of 0.5 eV. In five defects' cells, a cutoff of 600 eV or four k-points moved r²SCAN's shifts by at most 0.01 eV, or 2% of their mean size. Between gases, such shifts were within about 5% of those of PySCF with all electrons, though each metal had only two or three gases. No larger cell was tried, and no second code has repeated a film. Against hydroxyls' measured O 1s shifts in eight crystalline hydroxides and oxyhydroxides, r²SCAN's were 14% (0.16 eV) off on average, mostly too small, which passes our bar of 25%. LAK's and HSE06's were 12% off. In amorphous InGaZnO₄, ZnGa₂O₄ and ZnAl₂O₄, seven separations of O 1s from a metal's line, less the same in that metal's own oxide, were 92% (0.23 eV) off in r²SCAN, which misses that bar, though the sources themselves scatter by 0.1 to 0.3 eV. The shifts of metal–metal bonds in GaSe and InSe had the right sign and were 33% too small, but are too few for a test. No shift at a vacancy or a hydride was checked."], "members": [{"member": "cell 1, site 108, O 157 (In2)", "r²SCAN": 1.43, "LAK": 1.6, "HSE06": 1.44}, {"member": "cell 2, site 93, O 90 (In3)", "r²SCAN": 1.44, "LAK": 1.61, "HSE06": 1.45}, {"member": "cell 3, site 109, O 131 (In3)", "r²SCAN": 1.41, "LAK": 1.59, "HSE06": 1.41}, {"member": "cell 4, site 82, O 82 (In3)", "note": "Its form leaves a lasting rearrangement of the film.", "r²SCAN": 1.15, "LAK": 1.29, "HSE06": 1.16}, {"member": "cell 5, site 156, O 85 (InZn)", "r²SCAN": 1.31, "LAK": 1.5, "HSE06": 1.3}, {"member": "cell 6, site 77, O 84 (In2Zn)", "r²SCAN": 2.05, "LAK": 2.24, "HSE06": 2.08}, {"member": "cell 7, site 147, O 89 (In2Zn)", "r²SCAN": 2.04, "LAK": 2.17, "HSE06": 2.05}, {"member": "cell 8, site 105, O 140 (In2)", "note": "Its form leaves a lasting rearrangement of the film.", "r²SCAN": 1.26, "LAK": 1.43, "HSE06": 1.27}], "agreement": {"margin": 0.05, "all methods": {"on_each_member's_sign": {"agree": 8, "disagree": 0}, "on_each_pair's_order": {"agree": 23, "disagree": 0, "too_close_to_tell": 5}}, "LAK against r²SCAN": {"on_each_member's_sign": {"agree": 8, "disagree": 0}, "on_each_pair's_order": {"agree": 23, "disagree": 0, "too_close_to_tell": 5}, "mean_difference": 0.168, "mean_absolute_difference_as_percent_of_the_mean_size": 11.1, "mean_absolute_difference_in_changes_between_members_as_percent_of_their_mean_size": 6.6}, "HSE06 against r²SCAN": {"on_each_member's_sign": {"agree": 8, "disagree": 0}, "on_each_pair's_order": {"agree": 23, "disagree": 0, "too_close_to_tell": 5}, "mean_difference": 0.00875, "mean_absolute_difference_as_percent_of_the_mean_size": 0.7, "mean_absolute_difference_in_changes_between_members_as_percent_of_their_mean_size": 3.1}}}, {"quantity": "the O 1s shift of the most changed O within 4 Å at charge 0, with the hole, in eV", "methods_and_checks": ["Plane-wave PAW DFT in VASP 6.6.1, with the potentials In_d, Ga_d_GW, Zn, O and H, at 450 eV, in a periodic amorphous cell of about 72 metal atoms, made self-consistent at the one k-point (¼, ¼, ¼). Each run begins with a rough one in PBEsol, which in a charged cell gives a BRMIX warning, as it starts from neutral atoms. Every run is a single point at a structure that r²SCAN relaxed in our DFT code, in a cell that a learned potential had quenched. A defect's structure is a minimum from a search about one site. It needn't be the lowest there, nor its charge the stable one. The cell has one defect for about 100 O, and a uniform background cancels any charge. Its O are matched to the perfect film's by the least movement, which also names any vacant site, and a distance from the defect is from the nearest of that site and its H. r²SCAN and LAK are meta-GGAs, and HSE06 is a screened hybrid. A shift is a core electron's binding energy, as XPS sees it, less its element's mean in the perfect cell. An initial-state shift has no hole, and is that of the depth of r²SCAN's 1s level, for the metals too. A shift with the hole comes from the cost in total energy of taking an electron from one atom's O 1s, In 3d, Ga 2p or Zn 2p shell and out of the cell, while the valence electrons relax, without spin, and the atoms and the other core electrons are held. That cost less the 1s level's depth is set against its mean over eight O, or two atoms of that metal, drawn at random from the perfect cell, and the difference is added to the initial-state shift. A defect's cell is aligned with the perfect one on the levels of the half of the atoms that lie furthest from the defect. The atoms described are any hydroxyl's O, the nearest metal to any H on metal and, where electrons are trapped, the nearby metal or pair of metals whose spheres gain most s electrons in r²SCAN. Beside an H, those must also match the metals that hold the electrons in our DFT code. If that leaves no O or no metal, the most changed one is added, which is that within 4 Å whose 1s level the defect moves most, up or down. In, Ga and Zn count as bonded to O within 2.65, 2.35 and 2.5 Å, and to H within 2.45, 2.2 and 2.25, and H to O within 1.3. An initial-state shift can have the wrong sign beside a defect: in our first 450 or so defects, r²SCAN's hole added 0.4 to 1.0 eV at a hydroxyl, and took 0.3 to 1.0 eV from a metal with trapped electrons, 0.2 ± 0.1 from a hydride's metal and 0.1 ± 0.2 from an O beside a vacancy. Beside a charged defect that was alone, with no free carriers, the shifts would be roughly 0.2 eV higher for each positive charge and lower for each negative one, which can be 100% of them, and that isn't added. The few drawn atoms leave the zero of the shifts with a hole unsure by about 0.04 eV, or 8% of a shift of 0.5 eV. In five defects' cells, a cutoff of 600 eV or four k-points moved r²SCAN's shifts by at most 0.01 eV, or 2% of their mean size. Between gases, such shifts were within about 5% of those of PySCF with all electrons, though each metal had only two or three gases. No larger cell was tried, and no second code has repeated a film. Against hydroxyls' measured O 1s shifts in eight crystalline hydroxides and oxyhydroxides, r²SCAN's were 14% (0.16 eV) off on average, mostly too small, which passes our bar of 25%. LAK's and HSE06's were 12% off. In amorphous InGaZnO₄, ZnGa₂O₄ and ZnAl₂O₄, seven separations of O 1s from a metal's line, less the same in that metal's own oxide, were 92% (0.23 eV) off in r²SCAN, which misses that bar, though the sources themselves scatter by 0.1 to 0.3 eV. The shifts of metal–metal bonds in GaSe and InSe had the right sign and were 33% too small, but are too few for a test. No shift at a vacancy or a hydride was checked."], "members": [{"member": "cell 1, site 108, O 164 (InZn3)", "r²SCAN": -0.25, "LAK": -0.28, "HSE06": -0.31}, {"member": "cell 2, site 93, O 158 (In3Zn)", "note": "Its form relaxes to another structure in HSE06.", "r²SCAN": -0.63, "LAK": -0.66, "HSE06": -0.68}, {"member": "cell 3, site 109, O 162 (In4)", "note": "Its form leaves a lasting rearrangement of the film.", "r²SCAN": 0.14, "LAK": 0.16, "HSE06": 0.15}, {"member": "cell 4, site 82, O 74 (In3)", "note": "Its form leaves a lasting rearrangement of the film.", "r²SCAN": -0.85, "LAK": -0.86, "HSE06": -0.87}, {"member": "cell 5, site 156, O 103 (In3)", "r²SCAN": -0.27, "LAK": -0.26, "HSE06": -0.26}, {"member": "cell 6, site 77, O 101 (InZn2)", "r²SCAN": -0.25, "LAK": -0.27, "HSE06": -0.28}, {"member": "cell 7, site 147, O 154 (In2Zn)", "r²SCAN": -0.3, "LAK": -0.29, "HSE06": -0.35}, {"member": "cell 8, site 105, O 160 (In4)", "r²SCAN": 0.31, "LAK": 0.31, "HSE06": 0.36}], "agreement": {"margin": 0.05, "all methods": {"on_each_member's_sign": {"agree": 8, "disagree": 0}, "on_each_pair's_order": {"agree": 22, "disagree": 0, "too_close_to_tell": 6}}, "LAK against r²SCAN": {"on_each_member's_sign": {"agree": 8, "disagree": 0}, "on_each_pair's_order": {"agree": 22, "disagree": 0, "too_close_to_tell": 6}, "mean_difference": -0.00625, "mean_absolute_difference_as_percent_of_the_mean_size": 4.3, "mean_absolute_difference_in_changes_between_members_as_percent_of_their_mean_size": 5.4}, "HSE06 against r²SCAN": {"on_each_member's_sign": {"agree": 8, "disagree": 0}, "on_each_pair's_order": {"agree": 22, "disagree": 0, "too_close_to_tell": 6}, "mean_difference": -0.0175, "mean_absolute_difference_as_percent_of_the_mean_size": 9.3, "mean_absolute_difference_in_changes_between_members_as_percent_of_their_mean_size": 10.4}}}, {"quantity": "the Zn 2p shift of the nearest metal to an H on metal at charge 0, with the hole, in eV", "methods_and_checks": ["Plane-wave PAW DFT in VASP 6.6.1, with the potentials In_d, Ga_d_GW, Zn, O and H, at 450 eV, in a periodic amorphous cell of about 72 metal atoms, made self-consistent at the one k-point (¼, ¼, ¼). Each run begins with a rough one in PBEsol, which in a charged cell gives a BRMIX warning, as it starts from neutral atoms. Every run is a single point at a structure that r²SCAN relaxed in our DFT code, in a cell that a learned potential had quenched. A defect's structure is a minimum from a search about one site. It needn't be the lowest there, nor its charge the stable one. The cell has one defect for about 100 O, and a uniform background cancels any charge. Its O are matched to the perfect film's by the least movement, which also names any vacant site, and a distance from the defect is from the nearest of that site and its H. r²SCAN and LAK are meta-GGAs, and HSE06 is a screened hybrid. A shift is a core electron's binding energy, as XPS sees it, less its element's mean in the perfect cell. An initial-state shift has no hole, and is that of the depth of r²SCAN's 1s level, for the metals too. A shift with the hole comes from the cost in total energy of taking an electron from one atom's O 1s, In 3d, Ga 2p or Zn 2p shell and out of the cell, while the valence electrons relax, without spin, and the atoms and the other core electrons are held. That cost less the 1s level's depth is set against its mean over eight O, or two atoms of that metal, drawn at random from the perfect cell, and the difference is added to the initial-state shift. A defect's cell is aligned with the perfect one on the levels of the half of the atoms that lie furthest from the defect. The atoms described are any hydroxyl's O, the nearest metal to any H on metal and, where electrons are trapped, the nearby metal or pair of metals whose spheres gain most s electrons in r²SCAN. Beside an H, those must also match the metals that hold the electrons in our DFT code. If that leaves no O or no metal, the most changed one is added, which is that within 4 Å whose 1s level the defect moves most, up or down. In, Ga and Zn count as bonded to O within 2.65, 2.35 and 2.5 Å, and to H within 2.45, 2.2 and 2.25, and H to O within 1.3. An initial-state shift can have the wrong sign beside a defect: in our first 450 or so defects, r²SCAN's hole added 0.4 to 1.0 eV at a hydroxyl, and took 0.3 to 1.0 eV from a metal with trapped electrons, 0.2 ± 0.1 from a hydride's metal and 0.1 ± 0.2 from an O beside a vacancy. Beside a charged defect that was alone, with no free carriers, the shifts would be roughly 0.2 eV higher for each positive charge and lower for each negative one, which can be 100% of them, and that isn't added. The few drawn atoms leave the zero of the shifts with a hole unsure by about 0.04 eV, or 8% of a shift of 0.5 eV. In five defects' cells, a cutoff of 600 eV or four k-points moved r²SCAN's shifts by at most 0.01 eV, or 2% of their mean size. Between gases, such shifts were within about 5% of those of PySCF with all electrons, though each metal had only two or three gases. No larger cell was tried, and no second code has repeated a film. Against hydroxyls' measured O 1s shifts in eight crystalline hydroxides and oxyhydroxides, r²SCAN's were 14% (0.16 eV) off on average, mostly too small, which passes our bar of 25%. LAK's and HSE06's were 12% off. In amorphous InGaZnO₄, ZnGa₂O₄ and ZnAl₂O₄, seven separations of O 1s from a metal's line, less the same in that metal's own oxide, were 92% (0.23 eV) off in r²SCAN, which misses that bar, though the sources themselves scatter by 0.1 to 0.3 eV. The shifts of metal–metal bonds in GaSe and InSe had the right sign and were 33% too small, but are too few for a test. No shift at a vacancy or a hydride was checked."], "members": [{"member": "cell 1, site 108, Zn 66 (4 O and 1 H)", "r²SCAN": 0.03, "LAK": 0.05, "HSE06": 0.03}, {"member": "cell 1, site 108, Zn 69 (3 O and 1 H)", "r²SCAN": 0.09, "LAK": 0.07, "HSE06": 0.11}, {"member": "cell 4, site 82, Zn 59 (3 O and 1 H)", "note": "Its form leaves a lasting rearrangement of the film.", "r²SCAN": 0.21, "LAK": 0.16, "HSE06": 0.21}, {"member": "cell 6, site 77, Zn 71 (3 O and 1 H)", "r²SCAN": 0.35, "LAK": 0.28, "HSE06": 0.31}], "agreement": {"margin": 0.05, "all methods": {"on_each_member's_sign": {"agree": 3, "disagree": 0, "too_close_to_tell": 1}, "on_each_pair's_order": {"agree": 5, "disagree": 0, "too_close_to_tell": 1}}, "LAK against r²SCAN": {"on_each_member's_sign": {"agree": 3, "disagree": 0, "too_close_to_tell": 1}, "on_each_pair's_order": {"agree": 5, "disagree": 0, "too_close_to_tell": 1}, "mean_difference": -0.03, "mean_absolute_difference_as_percent_of_the_mean_size": 23.5, "mean_absolute_difference_in_changes_between_members_as_percent_of_their_mean_size": 27.8}, "HSE06 against r²SCAN": {"on_each_member's_sign": {"agree": 3, "disagree": 0, "too_close_to_tell": 1}, "on_each_pair's_order": {"agree": 6, "disagree": 0}, "mean_difference": -0.005, "mean_absolute_difference_as_percent_of_the_mean_size": 8.8, "mean_absolute_difference_in_changes_between_members_as_percent_of_their_mean_size": 16.7}}}, {"quantity": "the Zn 2p shift of the nearest metal to an H on metal at charge +2, with the hole, in eV", "methods_and_checks": ["Plane-wave PAW DFT in VASP 6.6.1, with the potentials In_d, Ga_d_GW, Zn, O and H, at 450 eV, in a periodic amorphous cell of about 72 metal atoms, made self-consistent at the one k-point (¼, ¼, ¼). Each run begins with a rough one in PBEsol, which in a charged cell gives a BRMIX warning, as it starts from neutral atoms. Every run is a single point at a structure that r²SCAN relaxed in our DFT code, in a cell that a learned potential had quenched. A defect's structure is a minimum from a search about one site. It needn't be the lowest there, nor its charge the stable one. The cell has one defect for about 100 O, and a uniform background cancels any charge. Its O are matched to the perfect film's by the least movement, which also names any vacant site, and a distance from the defect is from the nearest of that site and its H. r²SCAN and LAK are meta-GGAs, and HSE06 is a screened hybrid. A shift is a core electron's binding energy, as XPS sees it, less its element's mean in the perfect cell. An initial-state shift has no hole, and is that of the depth of r²SCAN's 1s level, for the metals too. A shift with the hole comes from the cost in total energy of taking an electron from one atom's O 1s, In 3d, Ga 2p or Zn 2p shell and out of the cell, while the valence electrons relax, without spin, and the atoms and the other core electrons are held. That cost less the 1s level's depth is set against its mean over eight O, or two atoms of that metal, drawn at random from the perfect cell, and the difference is added to the initial-state shift. A defect's cell is aligned with the perfect one on the levels of the half of the atoms that lie furthest from the defect. The atoms described are any hydroxyl's O, the nearest metal to any H on metal and, where electrons are trapped, the nearby metal or pair of metals whose spheres gain most s electrons in r²SCAN. Beside an H, those must also match the metals that hold the electrons in our DFT code. If that leaves no O or no metal, the most changed one is added, which is that within 4 Å whose 1s level the defect moves most, up or down. In, Ga and Zn count as bonded to O within 2.65, 2.35 and 2.5 Å, and to H within 2.45, 2.2 and 2.25, and H to O within 1.3. An initial-state shift can have the wrong sign beside a defect: in our first 450 or so defects, r²SCAN's hole added 0.4 to 1.0 eV at a hydroxyl, and took 0.3 to 1.0 eV from a metal with trapped electrons, 0.2 ± 0.1 from a hydride's metal and 0.1 ± 0.2 from an O beside a vacancy. Beside a charged defect that was alone, with no free carriers, the shifts would be roughly 0.2 eV higher for each positive charge and lower for each negative one, which can be 100% of them, and that isn't added. The few drawn atoms leave the zero of the shifts with a hole unsure by about 0.04 eV, or 8% of a shift of 0.5 eV. In five defects' cells, a cutoff of 600 eV or four k-points moved r²SCAN's shifts by at most 0.01 eV, or 2% of their mean size. Between gases, such shifts were within about 5% of those of PySCF with all electrons, though each metal had only two or three gases. No larger cell was tried, and no second code has repeated a film. Against hydroxyls' measured O 1s shifts in eight crystalline hydroxides and oxyhydroxides, r²SCAN's were 14% (0.16 eV) off on average, mostly too small, which passes our bar of 25%. LAK's and HSE06's were 12% off. In amorphous InGaZnO₄, ZnGa₂O₄ and ZnAl₂O₄, seven separations of O 1s from a metal's line, less the same in that metal's own oxide, were 92% (0.23 eV) off in r²SCAN, which misses that bar, though the sources themselves scatter by 0.1 to 0.3 eV. The shifts of metal–metal bonds in GaSe and InSe had the right sign and were 33% too small, but are too few for a test. No shift at a vacancy or a hydride was checked."], "members": [{"member": "cell 1, site 108, Zn 66 (4 O and 1 H)", "r²SCAN": 0.0, "LAK": 0.0, "HSE06": -0.02}, {"member": "cell 6, site 77, Zn 71 (3 O and 1 H)", "r²SCAN": 0.82, "LAK": 0.84, "HSE06": 0.84}], "agreement": {"margin": 0.05, "all methods": {"on_each_member's_sign": {"agree": 1, "disagree": 0, "too_close_to_tell": 1}, "on_each_pair's_order": {"agree": 1, "disagree": 0}}, "LAK against r²SCAN": {"on_each_member's_sign": {"agree": 1, "disagree": 0, "too_close_to_tell": 1}, "on_each_pair's_order": {"agree": 1, "disagree": 0}, "mean_difference": 0.01, "mean_absolute_difference_as_percent_of_the_mean_size": 2.4, "mean_absolute_difference_in_changes_between_members_as_percent_of_their_mean_size": 2.4}, "HSE06 against r²SCAN": {"on_each_member's_sign": {"agree": 1, "disagree": 0, "too_close_to_tell": 1}, "on_each_pair's_order": {"agree": 1, "disagree": 0}, "mean_difference": 0.0, "mean_absolute_difference_as_percent_of_the_mean_size": 4.9, "mean_absolute_difference_in_changes_between_members_as_percent_of_their_mean_size": 4.9}}}, {"quantity": "the In 3d shift of the nearest metal to an H on metal at charge 0, with the hole, in eV", "methods_and_checks": ["Plane-wave PAW DFT in VASP 6.6.1, with the potentials In_d, Ga_d_GW, Zn, O and H, at 450 eV, in a periodic amorphous cell of about 72 metal atoms, made self-consistent at the one k-point (¼, ¼, ¼). Each run begins with a rough one in PBEsol, which in a charged cell gives a BRMIX warning, as it starts from neutral atoms. Every run is a single point at a structure that r²SCAN relaxed in our DFT code, in a cell that a learned potential had quenched. A defect's structure is a minimum from a search about one site. It needn't be the lowest there, nor its charge the stable one. The cell has one defect for about 100 O, and a uniform background cancels any charge. Its O are matched to the perfect film's by the least movement, which also names any vacant site, and a distance from the defect is from the nearest of that site and its H. r²SCAN and LAK are meta-GGAs, and HSE06 is a screened hybrid. A shift is a core electron's binding energy, as XPS sees it, less its element's mean in the perfect cell. An initial-state shift has no hole, and is that of the depth of r²SCAN's 1s level, for the metals too. A shift with the hole comes from the cost in total energy of taking an electron from one atom's O 1s, In 3d, Ga 2p or Zn 2p shell and out of the cell, while the valence electrons relax, without spin, and the atoms and the other core electrons are held. That cost less the 1s level's depth is set against its mean over eight O, or two atoms of that metal, drawn at random from the perfect cell, and the difference is added to the initial-state shift. A defect's cell is aligned with the perfect one on the levels of the half of the atoms that lie furthest from the defect. The atoms described are any hydroxyl's O, the nearest metal to any H on metal and, where electrons are trapped, the nearby metal or pair of metals whose spheres gain most s electrons in r²SCAN. Beside an H, those must also match the metals that hold the electrons in our DFT code. If that leaves no O or no metal, the most changed one is added, which is that within 4 Å whose 1s level the defect moves most, up or down. In, Ga and Zn count as bonded to O within 2.65, 2.35 and 2.5 Å, and to H within 2.45, 2.2 and 2.25, and H to O within 1.3. An initial-state shift can have the wrong sign beside a defect: in our first 450 or so defects, r²SCAN's hole added 0.4 to 1.0 eV at a hydroxyl, and took 0.3 to 1.0 eV from a metal with trapped electrons, 0.2 ± 0.1 from a hydride's metal and 0.1 ± 0.2 from an O beside a vacancy. Beside a charged defect that was alone, with no free carriers, the shifts would be roughly 0.2 eV higher for each positive charge and lower for each negative one, which can be 100% of them, and that isn't added. The few drawn atoms leave the zero of the shifts with a hole unsure by about 0.04 eV, or 8% of a shift of 0.5 eV. In five defects' cells, a cutoff of 600 eV or four k-points moved r²SCAN's shifts by at most 0.01 eV, or 2% of their mean size. Between gases, such shifts were within about 5% of those of PySCF with all electrons, though each metal had only two or three gases. No larger cell was tried, and no second code has repeated a film. Against hydroxyls' measured O 1s shifts in eight crystalline hydroxides and oxyhydroxides, r²SCAN's were 14% (0.16 eV) off on average, mostly too small, which passes our bar of 25%. LAK's and HSE06's were 12% off. In amorphous InGaZnO₄, ZnGa₂O₄ and ZnAl₂O₄, seven separations of O 1s from a metal's line, less the same in that metal's own oxide, were 92% (0.23 eV) off in r²SCAN, which misses that bar, though the sources themselves scatter by 0.1 to 0.3 eV. The shifts of metal–metal bonds in GaSe and InSe had the right sign and were 33% too small, but are too few for a test. No shift at a vacancy or a hydride was checked."], "members": [{"member": "cell 2, site 93, In 2 (5 O and 1 H)", "note": "Its form relaxes to another structure in HSE06.", "r²SCAN": 0.14, "LAK": 0.15, "HSE06": 0.12}, {"member": "cell 2, site 93, In 45 (5 O and 1 H)", "note": "Its form relaxes to another structure in HSE06.", "r²SCAN": -0.42, "LAK": -0.46, "HSE06": -0.45}, {"member": "cell 3, site 109, In 24 (3 O and 2 H)", "note": "Its form leaves a lasting rearrangement of the film.", "r²SCAN": 0.22, "LAK": 0.22, "HSE06": 0.27}, {"member": "cell 3, site 109, In 8 (4 O and 1 H)", "note": "Its form leaves a lasting rearrangement of the film.", "r²SCAN": 0.06, "LAK": 0.09, "HSE06": 0.09}, {"member": "cell 4, site 82, In 12 (4 O and 1 H)", "note": "Its form leaves a lasting rearrangement of the film.", "r²SCAN": 0.01, "LAK": -0.03, "HSE06": 0.05}, {"member": "cell 5, site 156, In 31 (4 O and 1 H)", "r²SCAN": 0.06, "LAK": 0.04, "HSE06": 0.0}, {"member": "cell 5, site 156, In 4 (4 O and 1 H)", "r²SCAN": 0.22, "LAK": 0.25, "HSE06": 0.18}, {"member": "cell 6, site 77, In 41 (4 O and 1 H)", "r²SCAN": 0.02, "LAK": 0.0, "HSE06": 0.02}, {"member": "cell 7, site 147, In 13 (4 O and 1 H)", "r²SCAN": 0.06, "LAK": 0.05, "HSE06": 0.09}, {"member": "cell 7, site 147, In 9 (5 O and 1 H)", "r²SCAN": -0.55, "LAK": -0.59, "HSE06": -0.57}, {"member": "cell 8, site 105, In 2 (5 O and 1 H)", "r²SCAN": -0.42, "LAK": -0.46, "HSE06": -0.46}, {"member": "cell 8, site 105, In 40 (5 O and 1 H)", "r²SCAN": -0.08, "LAK": -0.08, "HSE06": -0.13}], "agreement": {"margin": 0.05, "all methods": {"on_each_member's_sign": {"agree": 8, "disagree": 0, "too_close_to_tell": 4}, "on_each_pair's_order": {"agree": 51, "disagree": 0, "too_close_to_tell": 15}}, "LAK against r²SCAN": {"on_each_member's_sign": {"agree": 8, "disagree": 0, "too_close_to_tell": 4}, "on_each_pair's_order": {"agree": 53, "disagree": 0, "too_close_to_tell": 13}, "mean_difference": -0.0117, "mean_absolute_difference_as_percent_of_the_mean_size": 12.4, "mean_absolute_difference_in_changes_between_members_as_percent_of_their_mean_size": 10.6}, "HSE06 against r²SCAN": {"on_each_member's_sign": {"agree": 9, "disagree": 0, "too_close_to_tell": 3}, "on_each_pair's_order": {"agree": 52, "disagree": 0, "too_close_to_tell": 14}, "mean_difference": -0.00917, "mean_absolute_difference_as_percent_of_the_mean_size": 18.1, "mean_absolute_difference_in_changes_between_members_as_percent_of_their_mean_size": 15.5}}}, {"quantity": "the In 3d shift of the nearest metal to an H on metal at charge +2, with the hole, in eV", "methods_and_checks": ["Plane-wave PAW DFT in VASP 6.6.1, with the potentials In_d, Ga_d_GW, Zn, O and H, at 450 eV, in a periodic amorphous cell of about 72 metal atoms, made self-consistent at the one k-point (¼, ¼, ¼). Each run begins with a rough one in PBEsol, which in a charged cell gives a BRMIX warning, as it starts from neutral atoms. Every run is a single point at a structure that r²SCAN relaxed in our DFT code, in a cell that a learned potential had quenched. A defect's structure is a minimum from a search about one site. It needn't be the lowest there, nor its charge the stable one. The cell has one defect for about 100 O, and a uniform background cancels any charge. Its O are matched to the perfect film's by the least movement, which also names any vacant site, and a distance from the defect is from the nearest of that site and its H. r²SCAN and LAK are meta-GGAs, and HSE06 is a screened hybrid. A shift is a core electron's binding energy, as XPS sees it, less its element's mean in the perfect cell. An initial-state shift has no hole, and is that of the depth of r²SCAN's 1s level, for the metals too. A shift with the hole comes from the cost in total energy of taking an electron from one atom's O 1s, In 3d, Ga 2p or Zn 2p shell and out of the cell, while the valence electrons relax, without spin, and the atoms and the other core electrons are held. That cost less the 1s level's depth is set against its mean over eight O, or two atoms of that metal, drawn at random from the perfect cell, and the difference is added to the initial-state shift. A defect's cell is aligned with the perfect one on the levels of the half of the atoms that lie furthest from the defect. The atoms described are any hydroxyl's O, the nearest metal to any H on metal and, where electrons are trapped, the nearby metal or pair of metals whose spheres gain most s electrons in r²SCAN. Beside an H, those must also match the metals that hold the electrons in our DFT code. If that leaves no O or no metal, the most changed one is added, which is that within 4 Å whose 1s level the defect moves most, up or down. In, Ga and Zn count as bonded to O within 2.65, 2.35 and 2.5 Å, and to H within 2.45, 2.2 and 2.25, and H to O within 1.3. An initial-state shift can have the wrong sign beside a defect: in our first 450 or so defects, r²SCAN's hole added 0.4 to 1.0 eV at a hydroxyl, and took 0.3 to 1.0 eV from a metal with trapped electrons, 0.2 ± 0.1 from a hydride's metal and 0.1 ± 0.2 from an O beside a vacancy. Beside a charged defect that was alone, with no free carriers, the shifts would be roughly 0.2 eV higher for each positive charge and lower for each negative one, which can be 100% of them, and that isn't added. The few drawn atoms leave the zero of the shifts with a hole unsure by about 0.04 eV, or 8% of a shift of 0.5 eV. In five defects' cells, a cutoff of 600 eV or four k-points moved r²SCAN's shifts by at most 0.01 eV, or 2% of their mean size. Between gases, such shifts were within about 5% of those of PySCF with all electrons, though each metal had only two or three gases. No larger cell was tried, and no second code has repeated a film. Against hydroxyls' measured O 1s shifts in eight crystalline hydroxides and oxyhydroxides, r²SCAN's were 14% (0.16 eV) off on average, mostly too small, which passes our bar of 25%. LAK's and HSE06's were 12% off. In amorphous InGaZnO₄, ZnGa₂O₄ and ZnAl₂O₄, seven separations of O 1s from a metal's line, less the same in that metal's own oxide, were 92% (0.23 eV) off in r²SCAN, which misses that bar, though the sources themselves scatter by 0.1 to 0.3 eV. The shifts of metal–metal bonds in GaSe and InSe had the right sign and were 33% too small, but are too few for a test. No shift at a vacancy or a hydride was checked."], "members": [{"member": "cell 2, site 93, In 2 (5 O and 1 H)", "r²SCAN": 0.03, "LAK": 0.04, "HSE06": 0.02}, {"member": "cell 3, site 109, In 24 (4 O and 1 H)", "r²SCAN": 0.27, "LAK": 0.3, "HSE06": 0.29}, {"member": "cell 4, site 82, In 31 (5 O and 1 H)", "note": "Its form leaves a lasting rearrangement of the film.", "r²SCAN": -0.15, "LAK": -0.16, "HSE06": -0.17}, {"member": "cell 5, site 156, In 31 (4 O and 1 H)", "r²SCAN": 0.17, "LAK": 0.16, "HSE06": 0.13}, {"member": "cell 7, site 147, In 9 (5 O and 1 H)", "r²SCAN": -0.18, "LAK": -0.2, "HSE06": -0.16}, {"member": "cell 8, site 105, In 2 (5 O and 1 H)", "note": "Its form leaves a lasting rearrangement of the film.", "r²SCAN": -0.33, "LAK": -0.36, "HSE06": -0.36}], "agreement": {"margin": 0.05, "all methods": {"on_each_member's_sign": {"agree": 5, "disagree": 0, "too_close_to_tell": 1}, "on_each_pair's_order": {"agree": 14, "disagree": 0, "too_close_to_tell": 1}}, "LAK against r²SCAN": {"on_each_member's_sign": {"agree": 5, "disagree": 0, "too_close_to_tell": 1}, "on_each_pair's_order": {"agree": 14, "disagree": 0, "too_close_to_tell": 1}, "mean_difference": -0.005, "mean_absolute_difference_as_percent_of_the_mean_size": 9.7, "mean_absolute_difference_in_changes_between_members_as_percent_of_their_mean_size": 9.2}, "HSE06 against r²SCAN": {"on_each_member's_sign": {"agree": 5, "disagree": 0, "too_close_to_tell": 1}, "on_each_pair's_order": {"agree": 14, "disagree": 0, "too_close_to_tell": 1}, "mean_difference": -0.01, "mean_absolute_difference_as_percent_of_the_mean_size": 12.4, "mean_absolute_difference_in_changes_between_members_as_percent_of_their_mean_size": 10.9}}}]}